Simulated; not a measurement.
{"formula": "Ac2BiHO", "space_group": "I-4m2", "property": "relaxed structure and formation energy", "method": {"name": "r²SCAN", "program": "dft", "known_error": "On compounds other than oxides and halides in our tests, it missed measured formation enthalpies by 0.06 eV per atom and volumes by 1.6% on average."}, "notes": ["A learned potential took the relaxation's first steps, and DFT finished it. No distortion of lower symmetry was looked for, except any that an order of spins or orbitals brings, so the crystal may be unstable against one.", "The hull is built from a list of measured and predicted phases of these elements, in the same method. Most of those were relaxed by a learned potential and then loosely by DFT, which in a few left the potential's cell as it was.", "Without spin–orbit coupling, which lowers free atoms of Tl, Pb, Bi and Po, the cohesive energy is too high.", "The formation energy leaves out zero-point energy, which matters with so much hydrogen.", "The formation energy is relative to fcc Ac, rhombohedral Bi, O₂ molecules and H₂ molecules.", "Our list of phases has no other structure of this formula, so none was compared.", "Actinium has no stable isotope, so this crystal is radioactive."], "caution": "Some of these results are doubtful; see the notes after them.", "values": {"formation_energy_eV_per_atom": -1.936, "energy_above_hull_meV_per_atom": 1, "cohesive_energy_eV_per_atom": 4.84, "band_gap_eV": 0.0, "states_at_fermi_level_per_eV_per_atom": 0.03, "unenhanced_sommerfeld_coefficient_mJ_per_K2_per_mol_of_atoms": 0.08, "density_g_per_cm3": 9.25, "volume_Å3_per_atom": 24.42, "magnetic_order": "none", "formation_energy_with_spin_orbit_eV_per_atom": -1.926, "band_gap_with_spin_orbit_eV": 0.0, "states_at_fermi_level_with_spin_orbit_per_eV_per_atom": 0.08, "dimensions_of_bonding": 3, "is_polar": false, "nearest_neighbours_Å": {"Ac–H": 2.53, "Ac–O": 2.53, "Ac–Bi": 3.62}, "neighbours": {"Ac": "2 O at 2.53 Å (O–Ac–O 115°), 2 H at 2.53 Å, 4 Bi at 3.62 Å and 5 Ac (1 at 3.99 and 4 at 4.06 Å)", "Bi": "8 Ac at 3.62 Å", "O": "4 Ac at 2.53 Å", "H": "4 Ac at 2.53 Å"}, "lowest_mixture_of_other_formulas": [{"formula": "AcHO", "space_group": "R-3m", "share_of_atoms": 0.6, "formation_energy_eV_per_atom": -2.362, "structure_is_by_analogy": true}, {"formula": "AcBi", "space_group": "Fm-3m", "share_of_atoms": 0.4, "formation_energy_eV_per_atom": -1.3, "structure_is_by_analogy": true}], "energy_above_that_mixture_meV_per_atom": 1}, "structure": {"cell": {"a": 4.264, "c": 13.431}, "sites": [["Ac", "4e", 0, 0, 0.3515], ["Bi", "2a", 0, 0, 0], ["O", "2c", 0, 0.5, 0.25], ["H", "2d", 0, 0.5, 0.75]], "relaxed_in": "r²SCAN", "before_relaxation": {"source": "a calculated one from the Alexandria database", "space_group": "I-4m2", "cell": {"a": 4.272, "c": 13.469}, "sites": [["Ac", "4e", 0, 0, 0.3507], ["Bi", "2a", 0, 0, 0], ["O", "2c", 0, 0.5, 0.25], ["H", "2d", 0, 0.5, 0.75]]}}, "notes_on_the_results": {"notes": ["The values with spin–orbit coupling rest on a further run, with no atom moved. All the others leave it out. The coupling's change in the states at the Fermi level is only rough, above all near a band's edge, since its tetrahedra aren't corrected for the bands' curvature. The states vary steeply with energy near the Fermi level, so their average can be far from the density at that level itself.", "The states at the Fermi level are averaged over about 0.1 eV. Its bands overlap so little that this average may be what gives it most of them, so they and the Sommerfeld coefficient are only rough.", "Through its 2 O and 2 H, Ac shares edges with 4 Ac, and corners with 4 Ac (Ac–H/O–Ac 115°). That count leaves out Bi.", "No lower state came from starting with parallel spins.", "Any gap is under 0.05 eV, as the valence and conduction bands touch or nearly do. They are at most 0.01 eV apart.", "With spin–orbit coupling it has no gap, as the valence and conduction bands overlap by at least 0.16 eV.", "Its bands, in r²SCAN, touch or overlap only slightly, and that functional can close a real gap."]}, "run_times": {"relaxation_and_ground_state": ["The learned potential PET-MAD, first guess at the structure, which DFT may not use (5 atoms): 12 s on 4 vCPUs (AMD EPYC).", "r²SCAN single point, 5 runs (5 atoms): from 10 s (256 k-points, light settings) to 33 s (256 k-points, spin-polarised, light settings) on 4 vCPUs, summing to 1.8 min.", "r²SCAN relaxation (5 atoms, 288 k-points, 6 steps): 59 s on 4 vCPUs (Intel Xeon).", "r²SCAN single point with band energies, 3 runs (5 atoms, 400 k-points): from 13 s (bands at 12 k-points) to 35 s (bands at 172 k-points) on 4 vCPUs (Intel Xeon), summing to 68 s.", "r²SCAN single point with band energies (5 atoms, 400 k-points, bands at 544 k-points): 19 s on 16 vCPUs (AMD EPYC).", "r²SCAN single point with density of states (5 atoms, 147 k-points, 1,176-point k-mesh for the density of states): 16 s on 4 vCPUs (AMD EPYC).", "r²SCAN+SOC single point with density of states (5 atoms, 147 k-points, 1,176-point k-mesh for the density of states): 29 s on 16 vCPUs (AMD EPYC).", "r²SCAN+SOC single point with band energies (5 atoms, 147 k-points, bands at 9 k-points): 51 s on 4 vCPUs (Intel Xeon).", "Together these used 34 vCPU-minutes."]}}